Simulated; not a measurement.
{"formula": "V5S4", "space_group": "I4/m", "property": "barrier to an atom's migration", "of": {"atom": "S", "mechanism": "vacancy", "path": "the easiest that leads in all three directions"}, "method": {"name": "r²SCAN in a supercell, on paths from nudged elastic bands in the learned potential PET-OMat", "program": "The DFT code, with UPET 0.3.1 and ASE 3.30 for the paths"}, "notes": ["The barrier is the least energy, above the lowest form of one isolated vacancy, at which the hops that were found join into one network in three directions. The energy to make the vacancy, its binding to other defects, and zero-point motion are left out.", "The supercell has 54 atoms and repeats every 9.1 Å, with the crystal's lattice held. The vacancy is neutral, since the crystal is a metal.", "The potential's own figures and the size corrections come from structures that the learned potential PET-OMat relaxed and DFT didn't. The potential was trained on PBE.", "Each energy has its own size correction, for the strain between the defect and its periodic copies, which the potential finds in a cell of 216 atoms.", "The search follows a limited number of forms and hops, and can miss a lower path.", "Fixed settings of the search for hops, unless a run says otherwise: BFGS relaxes the defect's forms to 0.015 eV/Å or for 150 steps, whichever comes first. Each hop is first relaxed halfway along, in up to 5 of the roomiest ways past the atoms in between. Only hops that may bear on a barrier, and a few more, get a band, by one of those ways. Another way gets one only if its middle lies below that band's top, so a lower way can be missed. A band starts with 5 to 9 images between its ends, and has springs of 1 eV/Å² and the improved tangent. FIRE moves it to 0.3 eV/Å or for 25 steps, and then, with its top image climbing and looser limits for the others, to 0.04 eV/Å or for 80 steps. A band that passes a resting place is split there. A top image that hasn't settled is then moved on its own, by BFGS. A hop is given up if its ends relax to other places, if over 0.12 eV/Å is left on its top image, or if an atom jumps over 2.2 Å between images. In a larger cell BFGS relaxes each form and saddle to 0.01 eV/Å or for 110 steps, with a saddle kept from moving along its band. Any band still running 120 minutes into the search is stopped, and so is any relaxation at 180 minutes.", "Fixed settings of DFT's correction of a hop: it takes up to 10 quasi-Newton steps, which start from the potential's force constants and move no atom over 0.2 Å. They end once the next is predicted to change the energy by under 0.02 eV, or 0.06 after the last that is allowed, and that change is added. A saddle whose first forces reach 0.15 eV/Å (rms) is also tested by a step off it, if any step is left.", "The remaining notes are on the crystal's structure and ground state.", "r²SCAN can give a metal moments that are too large, or that the real one lacks, and can choose the wrong order."], "caution": "Some of these results are doubtful; see the notes after them.", "structure": {"cell": {"a": 9.061, "c": 3.248}, "sites": [["V", "2a", 0, 0, 0], ["V", "8h", 0.3017, 0.3799, 0], ["S", "8h", 0.0641, 0.2697, 0]], "relaxed_in": "r²SCAN", "starting_structure": "a measured one from the Crystallography Open Database"}, "values": {"barrier_in_all_three_directions_eV": 3.38, "hops_calculated_in_DFT": [{"between": "two S sites", "length_Å": 3.55, "direction": "in the ab plane", "saddle_above_the_lowest_form_eV": 3.38}], "neighbours_of_the_moving_atom": {"at_the_limiting_saddle": "3 V at 2.09 to 2.22 Å, 1 more V at 2.47 Å and 2 S at 2.92 Å", "nearest_other_atom_there": "V at 3.47 Å", "nearest_V_there_had_they_not_moved": "1.63 to 2.24 Å", "nearest_V_when_it_is_on_its_lattice_site": "6 at 2.37 to 2.51 Å"}, "size_correction_in_the_barrier_eV": -0.06, "by_the_learned_potential_alone": {"barrier_in_all_three_directions_eV": 2.79, "energies_along_the_limiting_hop_without_size_correction_eV": [0.0, 0.54, 1.84, 2.64, 2.85, 2.51, 1.57, 0.48, 0.01], "limiting_hop_bows_by_Å": 0.4}}, "ground_state": {"method": "r²SCAN", "program": "dft", "energy_above_hull_meV_per_atom": 96, "magnetic_order": "antiferromagnetic"}, "notes_on_the_results": {"notes": ["The path also needs 1 other kind of hop, with a lower saddle, which this calculation left to the potential.", "The supercell's net moment is 1.3 μB with the vacancy at rest, and 0.2 at the saddle. Each was started from one pattern of spins, and other states of the spins or orbitals, which weren't searched, could shift the barrier.", "On the potential's vacancy and saddle, r²SCAN found forces of 0.19 eV/Å (rms). Relaxing them in r²SCAN moved atoms by up to 0.10 Å. That took 1 step for the vacancy and 2 steps for the saddle.", "Of 7 candidate hops, the potential has a finished band for 3. With no correction for the cell's size, it has the limiting hop's top at 2.85 eV. The lowest hops that this calculation left to the potential are one of 3.25 Å along c, with its top at 1.54 eV; one of 3.47 Å, at 2.10 eV. Those with no finished band include one of 3.76 Å, whose roughly relaxed middle lies at 3.93 eV.", "The easiest path, which crosses the crystal along c, takes 2.03 eV, by a calculation that rests partly on structures which only the potential relaxed.", "To the potential this lattice is stretched, with a mean tension of 4.9 GPa, which can shift its own values. PET-OMat takes no spins as input, and learned mostly from parallel ones.", "In the supercell the potential has 1.54 eV for the saddle that limits its own easiest path, and on the same structures, with no atom moved, a second potential, MACE-MPA-0, has 1.31 eV."]}, "run_times": {"this_property": ["The learned potential PET-OMat, relaxations and nudged elastic bands for a vacancy's hops, then single points of the smaller cell in MACE-MPA-0 (53 atoms, at least 3 paths, minima and saddles relaxed again with 215 atoms): 99 s on 16 vCPUs (AMD EPYC).", "The learned potential PET-OMat, finite-difference Hessian to precondition DFT's steps, 2 runs (53 atoms): 23 to 36 s each on 4 vCPUs.", "r²SCAN single point, 6 runs (53 atoms, 96 k-points, spin-polarised): 3.6 to 6.0 min each on 16 vCPUs (AMD EPYC), summing to 28 min.", "Together these used 7.9 vCPU-hours."]}}